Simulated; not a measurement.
{"formula": "Al5O3N3", "space_group": "Pmm2", "property": "surface energy and band edges", "of": {"face": "(0 0 1)", "terminations": ["2 N, with 2 Al at 1.07 Å beneath it as cut", "O, with 3 Al at 0.70 Å beneath it as cut"]}, "method": {"name": "r²SCAN on a slab", "program": "dft"}, "notes": ["The cut breaks 14.1 Al–N (1.91 to 1.92 Å) bonds per nm², for the two new faces together.", "The slab's two sides differ, so its energy and stress are their means, and any pair of numbers is in the order of the terminations.", "The slab is bare and stoichiometric. A learned potential (PET-OMat) chose its cut.", "The remaining notes are on the crystal's structure and ground state.", "The gap in r²SCAN is typically 20 to 30% too narrow, by our tests."], "caution": "Some of these results are doubtful; see the notes after them.", "structure": {"cell": {"a": 3.059, "b": 9.286, "c": 4.369}, "sites": [["Al", "1a", 0, 0, 0], ["Al", "2g", 0, 0.3354, 0.0098], ["Al", "2h", 0.5, 0.1653, 0.5042], ["O", "1b", 0, 0.5, 0.8452], ["O", "2h", 0.5, 0.3075, 0.2291], ["N", "1c", 0.5, 0, 0.2529], ["N", "2g", 0, 0.1696, 0.7497]], "relaxed_in": "r²SCAN", "starting_structure": "a calculated one from the Alexandria database", "slab": {"atoms": 110, "thickness_A": 21.8, "surface_cell": {"a": 6.12, "b": 9.78, "gamma": 71.8}}}, "values": {"mean_surface_energy_J_per_m2": null, "ionisation_energy_eV": null, "electron_affinity_eV": null}, "ground_state": {"method": "r²SCAN", "program": "dft", "energy_above_hull_meV_per_atom": 117, "magnetic_order": "none"}, "notes_on_the_results": {"notes": ["As cut, the slab has an electric field inside, from a polar cut or from charge that passes between its sides, and it wasn't relaxed. Another termination of this face needn't have one. Such a field tilts a slab's levels, and makes its energy depend on its thickness. So its figures are unreliable, and none is given as a value."], "on_the_method": {"known_error": "None applies, since it gives no value."}}, "run_times": {"this_property": ["The learned potential PET-OMat, first guess at the structure, which DFT may not use (11 atoms): 10 s on 4 vCPUs (Intel Xeon).", "The learned potential PET-OMat, screening and relaxations of candidate slabs, 5 runs (at most 128 atoms): from 49 s (1 face) to 13 min (13 faces) on 16 vCPUs, summing to 21 min.", "r²SCAN single point, 20 runs: from 14 s (33 atoms, 35 k-points, cell with vacuum) to 6.3 min (110 atoms, 54 k-points, cell with vacuum) on 16 vCPUs, summing to 31 min.", "r²SCAN single point, 9 runs: from 8 s (11 atoms, 120 k-points) to 39 s (22 atoms, 96 k-points) on 4 vCPUs (Intel Xeon), summing to 2.9 min.", "r²SCAN single point, 2 runs: 31 s (11 atoms, 1,716 k-points) and 73 s (22 atoms, 945 k-points) on 4 vCPUs (AMD EPYC).", "r²SCAN relaxation in a fixed cell, 2 runs (24 k-points, cell with vacuum): 12 s (22 atoms, 5 steps) and 13 s (33 atoms, 3 steps) on 16 vCPUs (Intel Xeon).", "r²SCAN single point with band energies (33 atoms, 35 k-points, bands at 44 k-points, cell with vacuum): 12 s on 16 vCPUs (AMD EPYC).", "r²SCAN single point with band energies, 2 runs (11 atoms, bands at 1 k-point): 6 s (36 k-points) and 7 s (64 k-points) on 4 vCPUs (Intel Xeon).", "HSE06 single point, 2 runs: 10 s (11 atoms, 36 k-points) and 26 s (22 atoms, 12 k-points, cell with vacuum) on 16 vCPUs (Intel Xeon).", "Together these used 15 vCPU-hours.", "These runs were for 8 cuts of its faces together."]}}